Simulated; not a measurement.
{"formula": "BS2F3", "space_group": "C2/c", "property": "orbital make-up of the electronic states", "method": {"name": "r²SCAN+rVV10, with Löwdin's projections of the states", "program": "our DFT code", "known_error": "In our tests on 61 crystals, our DFT code and VASP agreed within 0.05 eV on a centre and 1 point on a share nine times in ten, but another choice of orbitals often changes a share by 10 to 60% of itself, and typically moves a centre by 0.1 eV, or by 0.3 for an early metal's d and 0.7 for a metal's p."}, "notes": ["Our DFT code projects the states on free atoms' orbitals, made orthogonal by Löwdin's method, and our own script averages over energy, so counts and shares are approximate.", "A shell's centre is the mean energy of the middle 80% of its filled states, over all its element's atoms, and its marks are the means around their 10% and 90% points. Its count includes its share of the bonds, so a formally empty shell has one too.", "What a shell has below the lowest energy that is counted, as in the 2s bands of N, O and F, is left out, so its count can be short.", "Energies are from the valence-band top, and states are counted down to −12 eV. A shell may have gaps between its marks, so its centre is a mean and needn't be a level. Weight in a distant band can pull a mark far out, and the centre too.", "The shares of the highest filled and the lowest empty state are means over any states that are degenerate with them. Those within 0.3 eV can differ, since a flatter band nearby can outweigh that state.", "The rest of the states lies in shells that aren't named, such as most elements' outer s, or in no orbital, as between the atoms.", "The remaining notes are on the crystal's structure and ground state.", "The gap of a halide in r²SCAN+rVV10 is typically 25 to 35% too narrow, by our tests."], "caution": "The crystal's structure or ground state is in some doubt; see the notes after the results.", "structure": {"cell": {"a": 8.245, "b": 9.477, "c": 5.752, "beta": 104.52}, "sites": [["B", "4e", 0, 0.0995, 0.25], ["S", "8f", 0.0636, 0.4195, 0.9196], ["F", "4e", 0, 0.9595, 0.25], ["F", "8f", 0.1411, 0.1671, 0.332]], "relaxed_in": "r²SCAN+rVV10", "starting_structure": "a calculated one from the Alexandria database"}, "values": {"filled_shells": {"B 2p": {"electrons_per_atom": 0.8, "centre_eV": -8.42, "lower_mark_eV": -9.1, "upper_mark_eV": -7.2}, "S 3p": {"electrons_per_atom": 3.8, "centre_eV": -3.39, "lower_mark_eV": -6.8, "upper_mark_eV": -0.5}, "F 2p": {"electrons_per_atom": 5.5, "centre_eV": -7.0, "lower_mark_eV": -9.5, "upper_mark_eV": -5.3}}, "shares_within_0.3_eV_of_the_valence_band_top_percent": {"S 3p": 96, "F 2p": 1, "the rest": 3}, "shares_within_0.3_eV_of_the_conduction_band_bottom_percent": {"S 3p": 84, "the rest": 15}, "shares_of_the_highest_filled_state_percent": {"S 3p": 97, "F 2p": 1, "the rest": 2}, "shares_of_the_lowest_empty_state_percent": {"S 3p": 85, "the rest": 15}}, "ground_state": {"method": "r²SCAN+rVV10", "program": "our DFT code", "energy_above_hull_meV_per_atom": 57, "magnetic_order": "none"}, "notes_on_the_results": {"notes": ["The remaining notes are on the crystal's structure and ground state.", "The crystal's relaxation moved far from the starting structure."]}, "run_times": {"this_property": ["Our DFT code, r²SCAN+rVV10 single point with density of states (12 atoms, 80 k-points, 810-point k-mesh for the density of states): 14 s on 16 vCPUs (AMD EPYC)."]}}